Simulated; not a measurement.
{"formula": "Ca2MgTeO6", "space_group": "P2_1/c", "property": "phonon spectrum", "method": {"name": "harmonic phonons by finite displacements in r²SCAN", "program": "The DFT code for the forces and phonopy 4.13 for the interpolation, with our own scripts for the force constants and sums", "known_error": "In our tests of r²SCAN on insulators without moments, the highest optical frequency at Γ, without any longitudinal shift, was typically 1.3% from the measured one (91 crystals) and the entropy at 298 K 1.2% (62), with nine in ten within about 6 and 4%, but one soft polar mode was 30% too low."}, "notes": ["The force constants are from frozen waves at 8 distinct wavevectors, on a superlattice that is at least 10 Å across.", "The LO–TO splitting is from Born charges and ε∞ found by perturbation theory with r²SCAN.", "The optical frequencies at Γ are without the shift of the longitudinal modes.", "The sums over the modes are given whether or not the crystal survives to each temperature, and leave out anharmonicity and thermal expansion.", "An instability between the calculated wavevectors could be missed, as could a weak one to a uniform strain.", "The Debye temperature is that of a Debye spectrum with the same mean frequency, and can lie far from the usual one, which rests on the sound waves.", "The dispersion's lines are in the reciprocal axes of the conventional cell, and run from Γ up to the wave that doubles the primitive cell. A point with * is interpolated, which is least sure for the lowest branches, and can make a real mode imaginary. At ζ = 0 the longitudinal modes have their shift for that direction.", "Wavevectors q are in the reciprocal axes of the conventional cell.", "The values leave out spin–orbit coupling.", "The remaining notes are on the crystal's structure and ground state.", "The gap in r²SCAN is typically 20 to 30% too narrow, by our tests."], "structure": {"cell": {"a": 5.431, "b": 5.558, "c": 9.436, "beta": 124.98}, "sites": [["Ca", "4e", 0.2371, 0.0487, 0.7487], ["Mg", "2a", 0, 0, 0], ["Te", "2d", 0.5, 0, 0.5], ["O", "4e", 0.171, 0.1962, 0.4562], ["O", "4e", 0.259, 0.7169, 0.4514], ["O", "4e", 0.3485, 0.0285, 0.26]], "relaxed_in": "r²SCAN", "starting_structure": "a calculated one from the Alexandria database"}, "values": {"has_imaginary_modes": false, "highest_frequency_cm-1": 763, "optical_frequencies_at_gamma_cm-1": [115, 131, 155, 167, 173, 173, 185, 186, 187, 195, 196, 198, 209, 215, 218, 235, 248, 255, 257, 276, 281, 302, 303, 304, 308, 313, 323, 334, 335, 341, 346, 370, 387, 392, 393, 410, 421, 423, 457, 458, 462, 464, 467, 483, 518, 591, 595, 597, 658, 658, 672, 672, 675, 682, 715, 730, 741], "highest_longitudinal_frequency_at_gamma_cm-1": 763, "frequencies_at_zone_boundary_cm-1": {"q = (0, 0, 1/2)": [86, 86, 94, 94, 136, 136, 153, 153, 167, 167, 186, 186, 197, 197, 215, 215, 231, 231, 245, 245, 253, 253, 292, 292, 296, 296, 307, 307, 320, 320, 340, 340, 354, 354, 373, 373, 398, 398, 423, 423, 453, 453, 465, 465, 473, 473, 514, 514, 594, 594, 629, 629, 659, 659, 673, 673, 739, 739, 746, 746], "q = (0, 1/2, 0)": [102, 102, 124, 124, 142, 142, 149, 149, 163, 163, 173, 173, 182, 182, 210, 210, 221, 221, 239, 239, 267, 267, 293, 293, 303, 303, 307, 307, 320, 320, 347, 347, 366, 366, 376, 376, 398, 398, 428, 428, 447, 447, 448, 448, 485, 485, 511, 511, 615, 615, 635, 635, 646, 646, 674, 674, 738, 738, 746, 746], "q = (0, 1/2, 1/2)": [102, 102, 113, 113, 120, 120, 148, 148, 163, 163, 181, 181, 209, 209, 218, 218, 218, 218, 238, 238, 254, 254, 299, 299, 301, 301, 325, 325, 329, 329, 345, 345, 350, 350, 368, 368, 408, 408, 428, 428, 428, 428, 451, 451, 494, 494, 504, 504, 630, 630, 636, 636, 641, 641, 647, 647, 742, 742, 755, 755], "q = (1/2, 0, 0)": [104, 113, 113, 125, 126, 135, 136, 154, 154, 158, 171, 198, 202, 205, 206, 208, 214, 215, 232, 236, 245, 246, 282, 286, 295, 304, 320, 321, 332, 338, 345, 346, 359, 360, 360, 367, 409, 411, 416, 417, 421, 426, 448, 457, 507, 513, 514, 514, 624, 626, 636, 636, 638, 640, 646, 648, 743, 744, 751, 754], "q = (1/2, 0, 1/2)": [105, 105, 117, 117, 142, 142, 153, 153, 155, 155, 176, 176, 201, 201, 208, 208, 223, 223, 229, 229, 242, 242, 289, 289, 296, 296, 328, 328, 333, 333, 338, 338, 342, 342, 377, 377, 412, 412, 419, 419, 425, 425, 454, 454, 500, 500, 525, 525, 622, 622, 626, 626, 637, 637, 674, 674, 740, 740, 745, 745], "q = (1/2, 1/2, 1/2)": [105, 105, 118, 118, 142, 142, 162, 162, 166, 166, 183, 183, 185, 185, 194, 194, 210, 210, 235, 235, 263, 263, 279, 279, 287, 287, 307, 307, 322, 322, 343, 343, 361, 361, 388, 388, 395, 395, 434, 434, 448, 448, 465, 465, 486, 486, 522, 522, 599, 599, 666, 666, 668, 668, 681, 681, 712, 712, 732, 732], "q = (1/2, 1/2, 0)": [124, 124, 129, 129, 138, 138, 145, 145, 154, 154, 166, 166, 200, 200, 206, 206, 217, 217, 226, 226, 255, 255, 283, 283, 296, 296, 311, 311, 324, 324, 347, 347, 375, 375, 388, 388, 395, 395, 424, 424, 439, 439, 450, 450, 503, 503, 514, 514, 626, 626, 629, 629, 668, 668, 672, 672, 730, 730, 734, 734]}, "dispersion_cm-1": {"(ζ, 0, 0)": {"ζ = 0": [0, 0, 0, 115, 133, 155, 167, 173, 173, 185, 186, 187, 196, 197, 201, 209, 215, 235, 248, 249, 255, 257, 276, 281, 302, 303, 306, 313, 316, 328, 334, 341, 346, 356, 370, 388, 392, 393, 413, 423, 457, 458, 462, 464, 467, 483, 518, 534, 591, 595, 597, 659, 659, 672, 672, 682, 715, 730, 741, 761], "ζ = 1/4*": [74, 76, 119, 121, 131, 141, 150, 160, 162, 175, 180, 182, 192, 201, 204, 208, 216, 217, 235, 241, 248, 252, 289, 289, 291, 304, 311, 323, 329, 332, 342, 347, 349, 353, 374, 374, 393, 404, 417, 418, 436, 441, 456, 459, 483, 501, 515, 531, 604, 607, 611, 651, 652, 654, 663, 663, 736, 737, 742, 758], "ζ = 1/2": [104, 113, 113, 125, 126, 135, 136, 154, 154, 158, 171, 198, 202, 205, 206, 208, 214, 215, 232, 236, 245, 246, 282, 286, 295, 304, 320, 321, 332, 338, 345, 346, 359, 360, 360, 367, 409, 411, 416, 417, 421, 426, 448, 457, 507, 513, 514, 514, 624, 626, 636, 636, 638, 640, 646, 648, 743, 744, 751, 754]}, "(0, ζ, 0)": {"ζ = 0": [0, 0, 0, 116, 131, 155, 167, 173, 173, 185, 186, 187, 195, 197, 204, 209, 215, 218, 249, 255, 255, 257, 276, 288, 302, 304, 307, 308, 313, 323, 335, 341, 341, 360, 372, 387, 393, 410, 421, 423, 457, 458, 462, 462, 464, 483, 494, 530, 591, 595, 597, 658, 672, 672, 675, 682, 715, 730, 741, 758], "ζ = 1/4*": [57, 69, 98, 118, 139, 154, 160, 161, 168, 170, 172, 179, 186, 197, 207, 215, 219, 221, 236, 248, 250, 268, 284, 294, 299, 302, 303, 313, 321, 326, 339, 348, 358, 360, 370, 377, 396, 410, 420, 434, 444, 450, 455, 460, 468, 493, 497, 524, 599, 607, 611, 641, 665, 666, 672, 678, 729, 733, 741, 755], "ζ = 1/2": [102, 102, 124, 124, 142, 142, 149, 149, 163, 163, 173, 173, 182, 182, 210, 210, 221, 221, 239, 239, 267, 267, 293, 293, 303, 303, 307, 307, 320, 320, 347, 347, 366, 366, 376, 376, 398, 398, 428, 428, 447, 447, 448, 448, 485, 485, 511, 511, 615, 615, 635, 635, 646, 646, 674, 674, 738, 738, 746, 746]}, "(0, 0, ζ)": {"ζ = 0": [0, 0, 0, 115, 137, 155, 167, 173, 173, 185, 187, 188, 196, 197, 209, 215, 217, 235, 238, 249, 255, 257, 276, 281, 302, 303, 304, 311, 313, 334, 335, 338, 346, 359, 370, 388, 392, 393, 421, 423, 457, 458, 461, 464, 467, 483, 513, 518, 591, 595, 597, 659, 660, 672, 674, 682, 715, 730, 741, 763], "ζ = 1/4*": [46, 50, 75, 109, 126, 153, 156, 168, 169, 181, 183, 194, 194, 198, 211, 218, 221, 235, 239, 248, 253, 256, 281, 285, 298, 302, 302, 312, 313, 334, 338, 340, 348, 358, 371, 380, 394, 396, 421, 423, 455, 456, 463, 465, 466, 480, 513, 517, 592, 596, 604, 659, 659, 660, 673, 674, 728, 734, 741, 759], "ζ = 1/2": [86, 86, 94, 94, 136, 136, 153, 153, 167, 167, 186, 186, 197, 197, 215, 215, 231, 231, 245, 245, 253, 253, 292, 292, 296, 296, 307, 307, 320, 320, 340, 340, 354, 354, 373, 373, 398, 398, 423, 423, 453, 453, 465, 465, 473, 473, 514, 514, 594, 594, 629, 629, 659, 659, 673, 673, 739, 739, 746, 746]}}, "density_of_states": {"bin_width_cm-1": 40, "percent_of_modes": [0, 1, 4, 9, 9, 10, 4, 10, 9, 6, 7, 5, 5, 1, 1, 5, 8, 0, 7, 0]}, "mean_frequency_cm-1": 368, "mean_frequency_by_element_cm-1": {"Ca": 215, "Mg": 322, "Te": 269, "O": 443}, "debye_temperature_of_the_mean_frequency_K": 706, "widest_gap_cm-1": 52, "branch_groups": [{"branches": 22, "range_cm-1": [0, 269], "kinetic_energy_percent": {"Ca": 44, "O": 33, "Te": 18}}, {"branches": 26, "range_cm-1": [276, 539], "kinetic_energy_percent": {"O": 67, "Mg": 19}}, {"branches": 8, "range_cm-1": [591, 682], "kinetic_energy_percent": {"O": 94}}, {"branches": 4, "range_cm-1": [712, 763], "kinetic_energy_percent": {"O": 93}}], "zero_point_energy_meV_per_atom": 68.4, "vibrational_free_energy_meV_per_atom": {"50 K": 68, "100 K": 67, "200 K": 60, "298 K": 45, "600 K": -36, "1000 K": -199}, "vibrational_entropy_J_per_K_mol_atoms": {"50 K": 0.7, "100 K": 3.6, "200 K": 11.1, "298 K": 17.8, "600 K": 32.7, "1000 K": 44.9}, "isochoric_heat_capacity_J_per_K_mol_atoms": {"50 K": 1.9, "100 K": 7.0, "200 K": 14.8, "298 K": 18.9, "600 K": 23.1, "1000 K": 24.2}, "isochoric_specific_heat_at_298_K_J_per_g_K": 0.576, "mean_on_site_force_constant_N_per_m": {"Ca": 128, "Mg": 159, "Te": 797, "O": 218}, "rms_displacement_along_one_axis_at_298_K_Å": {"Ca": 0.08, "Mg": 0.07, "Te": 0.052, "O": 0.08}, "rms_displacement_along_one_axis_at_0_K_Å": {"Ca": 0.048, "Mg": 0.049, "Te": 0.027, "O": 0.056}, "rms_displacement_by_axis_at_298_K_Å": {"Ca": {"a": 0.079, "b": 0.079, "c": 0.081}, "Mg": {"a": 0.071, "b": 0.07, "c": 0.069}, "Te": {"a": 0.052, "b": 0.052, "c": 0.052}, "O": {"a": 0.079, "b": 0.08, "c": 0.08}}}, "ground_state": {"method": "r²SCAN", "program": "dft", "energy_above_hull_meV_per_atom": 0, "magnetic_order": "none"}, "notes_on_the_results": {"notes": ["The zone's boundary is listed only where a wave doubles the cell. The softest mode there has 42% of its kinetic energy on Te, 29% on O and 24% on Ca, and moves the atoms mostly along a."]}, "run_times": {"this_property": ["r²SCAN single point, 37 runs (20 atoms, 64 k-points): 20 to 32 s each on 4 vCPUs (AMD EPYC), summing to 17 min.", "r²SCAN single point, 108 runs (40 atoms, 32 k-points): 13 to 23 s each on 16 vCPUs (AMD EPYC), summing to 32 min.", "r²SCAN DFPT permittivity and Born charges with their ground state (20 atoms, 36 k-points, further k-points of its own for the field's response): 15 s on 16 vCPUs (AMD EPYC).", "phonopy, phonon spectrum and thermal properties from given force constants (20 atoms): 7 s on 4 vCPUs (AMD EPYC).", "phonopy, phonon density of states from given force constants (20 atoms): 4 s on 4 vCPUs (AMD EPYC).", "phonopy, phonon dispersion from given force constants (20 atoms): 3 s on 4 vCPUs (AMD EPYC).", "Together these used 9.7 vCPU-hours."]}}